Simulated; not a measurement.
{"material": "amorphous Ta₇₀Nb₁₈Bi₁₂ oxide", "family": "optical oxide films and glasses", "design": {"base": "Ta", "second": "Nb", "second_percent": 18, "third": "Bi", "third_percent": 12, "fourth": null, "fourth_percent": 0}, "nominal_atomic_percent": {"Bi": 3.55, "Nb": 5.33, "O": 70.41, "Ta": 20.71}, "method": "One cell of this glass, which learned potentials quenched from the melt and DFT then relaxed. One cell's values scatter about the glass's. Springs kept the hot anions from pairing. So fast a quench leaves more disorder than a real glass has, and the composition may really crystallise or unmix. VASP then calculated the cells in r²SCAN+rVV10 at one k-point, without spin. A cell counts as relaxed if no force is over 0.15 eV/Å. A learned potential proposes how the ions follow a strain or a field, and directions in which it slides are pinned. That can leave one cell's modulus a fifth too high. The moduli are Voigt's averages, an upper bound. Neighbours are counted within 1.32 times the cation's usual distance to its three nearest anions, and their means are over the cations. The mean bond length averages each kind of bond's median. The formation energy is from the elements' crystals and molecules, whose runs had their own cutoff and k-meshes, with no correction. The electrons' responses are plain r²SCAN's. The spectrum is of independent electrons on a finer mesh, with the empty bands raised by HSE06's shift. Tauc's line is fitted where α is 30,000 to 200,000 per cm, and no gap is given where it ends well below the cells' lowest transitions. The index is at 633 nm, from ε∞ in a finite field, with that spectrum's dispersion.", "check_against_measurements": {"summary": "Against measurements on dense films and bulk glasses of oxides and oxynitrides, this method's mean error, and its root-mean-square error in a change, were: density 1% low and 5% (45 cases); Young's modulus 18% low and 21% (29 cases); index 1% high and 3% (34 cases); dielectric constant κ 3% low and 37% (76 cases); Tauc gap 13% low and 23% (31 cases, and 1 with no value). Over amorphous materials of all sorts, they were 1% high and 2% for 50 bond lengths, and 1% high and 13% for 53 coordination numbers. No formation energy or thermal conductivity was compared.", "properties": {"density": {"bar": "met", "least_change_taken_as_resolved": "12%"}, "Young's modulus": {"bar": "missed, with an error in a change of 21% (23% among films), against a bar of 11% and 64% for predicting no change", "least_change_taken_as_resolved": "26%"}, "refractive index": {"bar": "missed, with an error in a change of 4.1% among films, against a bar of 3.5% and 19% for predicting no change", "least_change_taken_as_resolved": "7%"}, "dielectric constant κ": {"bar": "missed, with an error in a change of 37% (45% among films), against a bar of 15% and 90% for predicting no change", "least_change_taken_as_resolved": "57%"}, "Tauc gap": {"bar": "missed, with an error in a change of 23%, against a bar of 9% and 39% for predicting no change", "least_change_taken_as_resolved": "26%"}, "mean bond length": {"bar": "missed, with an error in a change of 2.7% among films, against a bar of 2% and 22% for predicting no change", "least_change_taken_as_resolved": "4%"}, "mean coordination number": {"bar": "missed, with an error in a change of 13% (15% among films), against a bar of 10% and 69% for predicting no change", "least_change_taken_as_resolved": "17%"}}}, "atoms_in_the_cell": {"Bi": 3, "Nb": 6, "O": 72, "Ta": 21}, "density_g_per_cm3": 7.023, "youngs_modulus_gpa": 87.101, "mean_coordination": 5.633, "mean_bond_length_angstrom": 1.995, "formation_energy_ev_per_atom": -2.878, "static_dielectric_constant": 22.494, "refractive_index": 2.156, "tauc_gap_ev": 4.379, "bulk_modulus_gpa": 58.316, "shear_modulus_gpa": 34.811, "electronic_dielectric_constant": 4.432, "hse06_gap_between_levels_at_gamma_ev": 4.302, "failures": [], "structure_from_the_learned_potential": {"cubic_cell_side_angstrom": 11.383, "positions_angstrom": {"Bi": [[3.032, 0.168, 7.906], [7.136, 0.768, 4.641], [3.417, 1.311, 0.665]], "Nb": [[5.96, 6.812, 0.167], [2.883, 7.76, 3.742], [0.29, 0.177, 4.72], [1.566, 3.437, 7.241], [11.213, 3.324, 2.936], [10.863, 7.058, 2.645]], "O": [[9.754, 8.667, 8.838], [7.688, 4.728, 8.215], [9.468, 9.362, 6.07], [5.067, 4.703, 7.477], [5.481, 3.585, 9.899], [1.04, 10.767, 1.43], [6.357, 2.122, 3.09], [9.465, 4.897, 6.424], [8.152, 5.597, 3.533], [7.027, 10.069, 6.296], [8.464, 10.795, 3.665], [4.916, 1.27, 5.398], [0.14, 4.363, 8.211], [3.192, 5.86, 3.304], [9.697, 5.973, 9.534], [3.666, 9.602, 8.663], [1.69, 8.77, 10.563], [3.412, 2.523, 7.211], [6.714, 5.75, 5.554], [0.447, 8.338, 1.542], [2.115, 0.287, 5.258], [3.135, 7.947, 1.803], [5.559, 1.745, 0.411], [9.53, 3.255, 4.04], [9.456, 8.726, 2.227], [7.015, 3.206, 5.589], [6.179, 7.271, 1.955], [7.99, 7.459, 7.392], [0.867, 3.137, 5.668], [1.124, 7.397, 3.729], [6.725, 9.472, 8.812], [9.091, 11.13, 8.176], [4.919, 7.583, 4.372], [10.59, 9.644, 11.034], [1.801, 3.356, 2.913], [7.749, 1.358, 10.29], [9.587, 2.511, 7.942], [7.01, 4.933, 0.522], [4.201, 3.467, 1.536], [4.362, 0.815, 9.584], [3.548, 6.888, 8.686], [3.024, 9.721, 3.609], [10.671, 2.938, 1.252], [6.101, 1.955, 7.812], [7.747, 7.15, 10.971], [10.569, 1.255, 10.108], [11.262, 5.203, 3.019], [5.696, 4.77, 2.981], [1.039, 1.722, 8.08], [2.143, 5.321, 6.675], [0.767, 7.686, 8.16], [3.614, 1.049, 2.802], [9.243, 3.724, 10.38], [4.211, 10.211, 6.081], [11.011, 10.073, 3.772], [3.578, 10.575, 0.591], [9.935, 6.138, 1.081], [0.014, 1.417, 3.443], [5.915, 6.557, 9.21], [10.705, 0.557, 6.202], [5.629, 10.552, 4.001], [8.024, 2.706, 1.208], [10.001, 7.381, 4.236], [7.327, 8.214, 4.362], [5.427, 7.873, 7.028], [5.123, 8.375, 10.867], [2.672, 7.971, 5.783], [2.709, 4.204, 9.191], [4.15, 3.708, 4.896], [4.437, 5.711, 11.165], [0.534, 10.614, 8.535], [9.626, 0.326, 1.129]], "Ta": [[6.244, 3.204, 1.631], [5.111, 8.52, 8.958], [9.666, 4.404, 8.387], [5.619, 9.13, 5.504], [3.816, 11.343, 4.28], [10.602, 10.109, 1.451], [8.392, 4.371, 5.013], [0.124, 9.056, 9.402], [8.799, 5.571, 11.163], [8.411, 9.408, 7.718], [4.274, 5.028, 9.367], [3.503, 4.081, 3.191], [5.099, 2.952, 6.41], [10.59, 0.958, 8.232], [6.736, 6.125, 7.469], [2.276, 7.016, 7.297], [9.025, 9.108, 4.257], [9.27, 1.885, 0.011], [6.413, 6.42, 3.651], [2.243, 9.317, 0.886], [5.978, 1.816, 9.689]]}}, "structure_relaxed_by_dft": {"cubic_cell_side_angstrom": 11.321, "positions_angstrom": {"Bi": [[2.936, 0.223, 7.827], [7.099, 0.776, 4.543], [3.365, 1.327, 0.65]], "Nb": [[5.967, 6.829, 0.128], [2.845, 7.671, 3.743], [0.305, 0.113, 4.723], [1.58, 3.456, 7.1], [11.174, 3.265, 2.971], [10.784, 6.997, 2.7]], "O": [[9.657, 8.673, 8.855], [7.672, 4.748, 8.219], [9.467, 9.335, 6.085], [5.069, 4.65, 7.445], [5.502, 3.522, 9.864], [1.008, 10.737, 1.469], [6.307, 2.206, 3.055], [9.423, 4.901, 6.366], [8.105, 5.507, 3.454], [7.014, 10.043, 6.197], [8.454, 10.704, 3.586], [4.922, 1.244, 5.335], [0.177, 4.35, 8.098], [3.083, 5.764, 3.355], [9.746, 5.983, 9.484], [3.525, 9.46, 8.497], [1.693, 8.812, 10.578], [3.381, 2.476, 7.127], [6.685, 5.694, 5.489], [0.46, 8.297, 1.628], [2.122, 0.269, 5.304], [3.126, 7.827, 1.823], [5.531, 1.696, 0.425], [9.47, 3.124, 4.058], [9.397, 8.598, 2.267], [6.998, 3.151, 5.584], [6.221, 7.299, 1.92], [7.956, 7.443, 7.325], [0.882, 3.18, 5.506], [1.081, 7.324, 3.818], [6.619, 9.468, 8.709], [8.993, 11.127, 8.137], [4.87, 7.514, 4.308], [10.503, 9.559, 11.05], [1.788, 3.297, 2.819], [7.729, 1.322, 10.258], [9.524, 2.53, 7.886], [6.997, 4.949, 0.503], [4.153, 3.462, 1.437], [4.268, 0.791, 9.583], [3.545, 6.819, 8.66], [2.903, 9.696, 3.481], [10.604, 2.923, 1.28], [6.038, 1.877, 7.784], [7.756, 7.148, 10.871], [10.565, 1.281, 10.063], [11.147, 5.136, 3.105], [5.59, 4.793, 2.892], [1.031, 1.734, 7.948], [2.156, 5.354, 6.622], [0.755, 7.662, 8.157], [3.565, 1.161, 2.839], [9.225, 3.725, 10.307], [4.194, 10.163, 6.003], [10.953, 9.931, 3.798], [3.602, 10.524, 0.687], [9.933, 6.103, 1.092], [0.041, 1.332, 3.432], [5.898, 6.543, 9.159], [10.635, 0.569, 6.162], [5.575, 10.463, 3.9], [7.983, 2.73, 1.189], [9.9, 7.29, 4.299], [7.265, 8.144, 4.355], [5.385, 7.805, 6.954], [5.057, 8.368, 10.796], [2.694, 8.008, 5.759], [2.727, 4.131, 9.118], [4.154, 3.688, 4.871], [4.456, 5.688, 11.115], [0.504, 10.576, 8.518], [9.564, 0.337, 1.137]], "Ta": [[6.196, 3.243, 1.552], [5.02, 8.472, 8.883], [9.644, 4.419, 8.333], [5.6, 9.072, 5.436], [3.775, 11.261, 4.221], [10.519, 10.052, 1.523], [8.367, 4.32, 4.967], [0.114, 9.016, 9.416], [8.804, 5.56, 11.092], [8.352, 9.389, 7.692], [4.286, 4.967, 9.327], [3.5, 4.008, 3.151], [5.11, 2.905, 6.368], [10.517, 0.974, 8.19], [6.704, 6.103, 7.4], [2.275, 7.046, 7.272], [8.982, 9.042, 4.283], [9.25, 1.89, 0.033], [6.393, 6.397, 3.593], [2.25, 9.291, 0.993], [5.943, 1.725, 9.669]]}}, "run_times": ["melt and quench on the learned potential PET-MAD-S 1.6 (with VASP's single points, to correct its pressure), 6 runs (101 to 102 atoms): 7,052 to 9,235 s each on 4 vCPUs (AMD EPYC).", "r²SCAN+rVV10 relaxation in VASP, 6 runs (101 to 102 atoms): 521 to 1,737 s each on 16 vCPUs (AMD EPYC, Intel Xeon).", "r²SCAN response to a field in VASP, 4 runs (101 to 102 atoms): 2,071 to 2,838 s each on 16 vCPUs (AMD EPYC, Intel Xeon).", "r²SCAN response to a field in VASP (again, by damped steps, as the Born charges had missed their sum rule), 4 runs (101 to 102 atoms): 2,809 to 7,561 s each on 16 vCPUs (AMD EPYC, Intel Xeon).", "r²SCAN+rVV10 force constants in VASP, 4 runs (101 to 102 atoms): 496 to 1,234 s each on 16 vCPUs (AMD EPYC, Intel Xeon).", "r²SCAN+rVV10 elastic constants in VASP, 6 runs (101 to 102 atoms): 986 to 1,469 s each on 16 vCPUs (AMD EPYC, Intel Xeon).", "HSE06 levels in VASP, 4 runs (101 to 102 atoms): 363 to 550 s each on 16 vCPUs (AMD EPYC).", "r²SCAN optical spectrum in VASP, 4 runs (101 to 102 atoms): 606 to 1,057 s each on 16 vCPUs (AMD EPYC, Intel Xeon)."]}